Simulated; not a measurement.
{"formula": "KGaO2", "space_group": "Pbca", "property": "effective masses", "method": {"name": "r²SCAN without spin–orbit coupling or phonons, as the bare bands' conductivity masses, averaged over each edge's carriers at 300 K", "program": "The DFT code and BoltzTraP2 26.3.1", "known_error": "We have no test on bands as narrow as its holes', whose masses depend strongly on the functional, and whose real carriers often hop as small polarons, while in our tests the electrons' masses of 12 semiconductors were 8% off HSE06's."}, "notes": ["A carrier's mass is the harmonic mean over directions.", "The distance to the next band is the least at one k-point, among the states within 0.1 eV of the edge.", "Coordinates of k are in the reciprocal axes of the conventional cell.", "The remaining notes are on the crystal's structure and ground state.", "The gap in r²SCAN is typically 20 to 30% too narrow, by our tests."], "caution": "Some of these results are doubtful; see the notes after them.", "structure": {"cell": {"a": 5.507, "b": 11.045, "c": 15.817}, "sites": [["K", "8c", 0.3016, 0.2341, 0.1834], ["K", "8c", 0.2571, 0.4831, 0.0613], ["Ga", "8c", 0.2848, 0.2368, 0.4355], ["Ga", "8c", 0.2631, 0.0088, 0.811], ["O", "8c", 0.0585, 0.0212, 0.2143], ["O", "8c", -0.0773, 0.8024, -0.0144], ["O", "8c", 0.1684, 0.6665, 0.8422], ["O", "8c", 0.1509, 0.092, 0.3992]], "relaxed_in": "r²SCAN", "starting_structure": "a calculated one from the Materials Project"}, "values": {"electron_mass_mₑ": 0.4, "electron_density_of_states_mass_mₑ": 0.39, "effective_density_of_conduction_states_at_300_K_per_cm3": 6.2e+18, "conduction_bottom_at": "Γ", "distance_to_the_next_conduction_band_eV": 0.64, "hole_mass_mₑ": 9.5, "hole_masses_by_direction_mₑ": {"along b": 6.7, "along a": 12, "along c": 12}, "hole_density_of_states_mass_mₑ": 13, "effective_density_of_valence_states_at_300_K_per_cm3": 1.2e+21, "valence_top_at": "near k = (0.4, 0, 0)", "distance_to_the_next_valence_band_eV": 0.0}, "ground_state": {"method": "r²SCAN", "program": "dft", "energy_above_hull_meV_per_atom": 0, "magnetic_order": "none"}, "notes_on_the_results": {"notes": ["HSE06 puts the valence top at Γ, so the holes' masses may differ from these.", "The remaining notes are on the crystal's structure and ground state.", "The crystal's relaxation moved far from the starting structure."]}, "run_times": {"this_property": ["r²SCAN single point with band energies, 7 runs (64 atoms, 8 k-points): from 14 s (bands at 1 k-point) to 7.4 min (bands at 320 k-points) on 16 vCPUs (Intel Xeon), summing to 22 min.", "BoltzTraP2, band interpolation and Boltzmann transport (64 atoms, 32 bands, 340 irreducible k-points): 8 s on 4 vCPUs (AMD EPYC).", "Together these used 5.8 vCPU-hours."]}}